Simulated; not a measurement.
{"formula": "Sr2Ca6P", "space_group": "Fm-3m", "property": "magnetic ground state among collinear orders", "method": {"name": "r²SCAN", "program": "dft", "known_error": "On metals with no moment on V to Ni or in an f shell in our tests, it told rightly whether a magnet has a net moment or is an antiferromagnet in 4 of 7, gave moments to 7 of 18 that have no magnetic order, and made weak magnets' moments several times too large. Its competing phases and elements may have used any of our builds. Put on one zero, their energies agreed within 0.13 meV per atom in nine of ten, but about one magnetic run in fifty ended in another state."}, "notes": ["The moments are spins alone, and a site's is that within a sphere whose radius is about 0.4 of its atom's shortest bond."], "caution": "Some of these results are doubtful; see the notes after them.", "values": {"magnetic_order": "ferromagnetic", "kind_of_order_is_decided_in_this_method": true, "net_moment_μB_per_formula_unit": 1.21, "magnetisation_T": 0.037, "site_moments_μB": {"Sr": 0.07, "P": 0.04}, "spin_polarisation_at_fermi_level_percent": -68, "list_of_orders": [{"order": "parallel spins", "energy_meV_per_magnetic_atom": 0}, {"order": "no moments", "energy_meV_per_magnetic_atom": 29}]}, "structure": {"cell": {"a": 11.466}, "sites": [["Sr", "8c", 0.25, 0.25, 0.25], ["Ca", "24e", 0.2509, 0, 0], ["P", "4a", 0, 0, 0]], "relaxed_in": "r²SCAN", "starting_structure": "a calculated one from the Alexandria database"}, "ground_state": {"method": "r²SCAN", "program": "dft", "energy_above_hull_meV_per_atom": 71}, "notes_on_the_results": {"notes": ["By their coarse meshes of k-points, the list's energies can be several meV off.", "The polarisation is averaged over about 0.1 eV, and is negative since it favours the minority spin.", "DFT often gives a metal weak moments that the real one lacks, so this one's may not be real.", "This is the lowest state found from four collinear starts. The list's distances and energies, per Sr or P atom, are from rougher runs with fewer k-points, on the structure relaxed from parallel spins. With the two compared states relaxed and with the full k-points, the best other state lies 19.5 meV per Sr or P atom higher. Most of the moment lies outside the spheres of the atoms that count as magnetic, so these energies aren't couplings between those atoms' spins."]}}